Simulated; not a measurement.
{"formula": "Sr2Ca5Al2", "space_group": "Cmce", "property": "Bader charges", "method": {"name": "r²SCAN, with Bader's analysis of the density", "program": "our DFT code", "known_error": "In our tests on over 100 crystals, our DFT code's and VASP's mean charges of an element differed by 0.01 e in the median, and by about 0.3 e at most, in perchlorates, where our DFT code's match a calculation with all the electrons."}, "notes": ["Sites are numbered by element in the order of the structure's list, and are given only where an element's atoms differ by 0.05 e or more.", "A Bader charge is not an oxidation state: in a salt it's usually smaller, and in an alloy it also counts how the atoms share the space.", "Our own script averages the atoms' charges, and gives any maximum of the density on a bond between two like atoms of a non-metal or metalloid to those atoms.", "Electrons between the atoms, as in an electride, count as an atom's unless the density has a maximum there."], "structure": {"cell": {"a": 21.439, "b": 8.254, "c": 8.239}, "sites": [["Sr", "8d", 0.2341, 0, 0], ["Ca", "4a", 0, 0, 0], ["Ca", "16g", 0.0988, 0.1792, 0.3207], ["Al", "8f", 0, 0.1124, 0.6123]], "relaxed_in": "r²SCAN", "starting_structure": "a calculated one from the Alexandria database"}, "values": {"mean_charges_e": {"Sr": 0.23, "Ca": 0.94, "Al": -2.58}, "charges_of_unlike_sites_e": {"Ca1": 1.09, "Ca2": 0.9}, "mean_basin_volumes_Å3": {"Sr": 53.2, "Ca": 27.0, "Al": 61.6}}, "ground_state": {"method": "r²SCAN", "program": "our DFT code", "energy_above_hull_meV_per_atom": 71, "magnetic_order": "none"}, "run_times": {"this_property": ["Our DFT code, r²SCAN single point with Bader charges (18 atoms, 120 k-points): 25 s on 16 vCPUs (Intel Xeon)."]}}